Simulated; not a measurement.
{"material": "amorphous Hf₅₅Al₃₃Si₁₂ oxide", "family": "amorphous high-κ oxides", "design": {"base": "Hf", "second": "Si", "second_percent": 12, "third": "Al", "third_percent": 33, "fourth": null, "fourth_percent": 0, "nitrogen": 0}, "nominal_atomic_percent": {"Al": 11.64, "Hf": 19.4, "O": 64.73, "Si": 4.23}, "method": "One cell of this glass, which learned potentials quenched from the melt and DFT then relaxed. One cell's values scatter about the glass's. Springs kept the hot anions from pairing. So fast a quench leaves more disorder than a real glass has, and the composition may really crystallise or unmix. VASP then calculated the cells in r²SCAN+rVV10 at one k-point, without spin. A cell counts as relaxed if no force is over 0.15 eV/Å. A learned potential proposes how the ions follow a strain or a field, and directions in which it slides are pinned. That can leave one cell's modulus a fifth too high. The moduli are Voigt's averages, an upper bound. Neighbours are counted within 1.32 times the cation's usual distance to its three nearest anions, and their means are over the cations. The mean bond length averages each kind of bond's median. The formation energy is from the elements' crystals and molecules, whose runs had their own cutoff and k-meshes, with no correction. The electrons' responses are plain r²SCAN's. The spectrum is of independent electrons on a finer mesh, with the empty bands raised by HSE06's shift. Tauc's line is fitted where α is 30,000 to 200,000 per cm, and no gap is given where it ends well below the cells' lowest transitions. The index is at 633 nm, from ε∞ in a finite field, with that spectrum's dispersion.", "check_against_measurements": {"summary": "Against measurements on dense films and bulk glasses of oxides and oxynitrides, this method's mean error, and its root-mean-square error in a change, were: density 1% low and 5% (45 cases); Young's modulus 18% low and 21% (29 cases); index 1% high and 3% (34 cases); dielectric constant κ 3% low and 37% (76 cases); Tauc gap 13% low and 23% (31 cases, and 1 with no value). Over amorphous materials of all sorts, they were 1% high and 2% for 50 bond lengths, and 1% high and 13% for 53 coordination numbers. No formation energy or thermal conductivity was compared.", "properties": {"density": {"bar": "met", "least_change_taken_as_resolved": "12%"}, "Young's modulus": {"bar": "missed, with an error in a change of 21% (23% among films), against a bar of 11% and 64% for predicting no change", "least_change_taken_as_resolved": "26%"}, "refractive index": {"bar": "missed, with an error in a change of 4.1% among films, against a bar of 3.5% and 19% for predicting no change", "least_change_taken_as_resolved": "7%"}, "dielectric constant κ": {"bar": "missed, with an error in a change of 37% (45% among films), against a bar of 15% and 90% for predicting no change", "least_change_taken_as_resolved": "57%"}, "Tauc gap": {"bar": "missed, with an error in a change of 23%, against a bar of 9% and 39% for predicting no change", "least_change_taken_as_resolved": "26%"}, "mean bond length": {"bar": "missed, with an error in a change of 2.7% among films, against a bar of 2% and 22% for predicting no change", "least_change_taken_as_resolved": "4%"}, "mean coordination number": {"bar": "missed, with an error in a change of 13% (15% among films), against a bar of 10% and 69% for predicting no change", "least_change_taken_as_resolved": "17%"}}}, "atoms_in_the_cell": {"Al": 10, "Hf": 19, "O": 63, "Si": 5}, "density_g_per_cm3": 6.707, "youngs_modulus_gpa": 114.012, "mean_coordination": 5.441, "mean_bond_length_angstrom": 1.979, "formation_energy_ev_per_atom": -3.437, "bulk_modulus_gpa": 81.41, "shear_modulus_gpa": 45.007, "failures": [], "structure_from_the_learned_potential": {"cubic_cell_side_angstrom": 10.628, "positions_angstrom": {"Al": [[7.115, 9.446, 5.087], [0.069, 2.518, 2.194], [3.336, 9.358, 7.734], [8.385, 2.328, 4.182], [4.107, 0.396, 5.143], [5.335, 6.962, 4.385], [1.814, 6.535, 8.147], [6.71, 5.032, 9.114], [1.082, 0.021, 9.671], [4.508, 2.411, 1.245]], "Hf": [[5.854, 4.012, 6.339], [5.608, 9.679, 2.546], [9.716, 9.619, 3.703], [0.693, 3.448, 7.568], [2.881, 5.092, 1.791], [4.452, 10.538, 10.288], [2.254, 8.579, 4.803], [8.132, 6.855, 6.277], [0.626, 1.535, 4.851], [0.658, 7.78, 1.147], [9.177, 4.819, 0.419], [9.53, 10.555, 6.827], [1.968, 0.143, 2.122], [3.015, 3.338, 4.5], [0.412, 5.402, 5.007], [6.304, 4.025, 2.988], [6.166, 0.709, 7.694], [6.31, 6.605, 1.139], [7.432, 1.848, 0.684]], "O": [[10.533, 0.639, 2.751], [7.845, 3.489, 9.568], [2.029, 2.854, 8.949], [7.575, 5.282, 2.009], [3.669, 7.342, 4.48], [5.914, 7.683, 2.887], [1.987, 4.905, 3.59], [1.265, 3.642, 1.146], [2.495, 7.886, 7.355], [3.686, 3.871, 0.239], [9.105, 5.697, 5.091], [1.22, 9.663, 0.493], [6.97, 2.608, 7.349], [4.841, 5.499, 2.124], [9.103, 0.941, 5.036], [6.991, 5.505, 7.374], [2.364, 6.811, 1.208], [3.289, 9.814, 6.076], [5.568, 10.177, 4.548], [6.031, 3.306, 0.978], [4.971, 9.744, 8.373], [0.878, 5.468, 7.049], [2.894, 5.502, 8.983], [5.303, 5.884, 10.082], [6.958, 8.583, 0.832], [3.404, 10.238, 3.426], [7.075, 3.273, 4.854], [9.424, 8.531, 2.027], [5.856, 5.314, 4.641], [4.326, 3.065, 2.945], [0.307, 1.471, 6.931], [8.685, 1.15, 8.353], [0.59, 1.482, 10.54], [3.24, 1.191, 0.79], [9.183, 7.646, 7.775], [7.44, 2.22, 2.718], [10.332, 6.035, 1.343], [3.935, 4.101, 5.999], [1.174, 3.479, 5.564], [5.634, 0.801, 1.449], [10.589, 4.035, 9.606], [5.015, 1.439, 6.309], [9.35, 3.615, 7.319], [7.78, 5.997, 10.181], [7.674, 9.833, 3.386], [1.702, 2.062, 3.025], [0.523, 10.106, 5.248], [0.72, 7.275, 9.398], [7.454, 10.216, 6.696], [0.797, 7.258, 4.958], [4.365, 9.144, 0.975], [5.202, 4.063, 8.523], [8.901, 8.782, 5.412], [2.693, 1.506, 5.183], [8.435, 0.101, 0.662], [6.507, 7.782, 5.505], [9.996, 3.041, 3.799], [0.006, 9.727, 8.476], [6.024, 1.15, 9.685], [2.688, 10.408, 9.027], [9.268, 2.928, 1.142], [1.167, 8.896, 2.929], [9.359, 8.419, 10.309]], "Si": [[1.098, 3.014, 10.266], [8.346, 2.728, 8.178], [10.119, 8.207, 8.916], [8.46, 9.151, 0.836], [4.164, 4.769, 9.562]]}}, "structure_relaxed_by_dft": {"cubic_cell_side_angstrom": 10.599, "positions_angstrom": {"Al": [[7.113, 9.428, 5.096], [0.064, 2.483, 2.175], [3.319, 9.34, 7.703], [8.353, 2.293, 4.164], [4.104, 0.434, 5.107], [5.315, 6.932, 4.384], [1.795, 6.522, 8.093], [6.691, 5.017, 9.083], [1.07, 0.028, 9.643], [4.496, 2.401, 1.236]], "Hf": [[5.809, 3.956, 6.322], [5.576, 9.663, 2.569], [9.711, 9.558, 3.715], [0.713, 3.448, 7.542], [2.871, 5.084, 1.78], [4.452, 10.496, 10.261], [2.229, 8.548, 4.848], [8.089, 6.823, 6.262], [0.625, 1.53, 4.839], [0.675, 7.758, 1.14], [9.13, 4.815, 0.44], [9.511, 10.532, 6.829], [1.981, 0.132, 2.107], [2.998, 3.349, 4.496], [0.38, 5.379, 4.956], [6.288, 3.997, 2.988], [6.108, 0.732, 7.651], [6.278, 6.586, 1.137], [7.422, 1.843, 0.658]], "O": [[10.5, 0.613, 2.756], [7.826, 3.493, 9.544], [2.041, 2.843, 8.936], [7.557, 5.265, 2.006], [3.65, 7.319, 4.493], [5.882, 7.664, 2.889], [1.974, 4.905, 3.572], [1.258, 3.643, 1.152], [2.431, 7.896, 7.273], [3.67, 3.86, 0.234], [9.041, 5.673, 5.053], [1.212, 9.636, 0.486], [6.982, 2.586, 7.328], [4.832, 5.478, 2.13], [9.083, 0.928, 5.034], [6.967, 5.463, 7.346], [2.39, 6.803, 1.17], [3.323, 9.815, 6.058], [5.591, 10.199, 4.566], [6.015, 3.296, 0.96], [4.956, 9.71, 8.339], [0.877, 5.463, 6.994], [2.887, 5.498, 8.922], [5.276, 5.863, 10.043], [6.932, 8.555, 0.835], [3.455, 10.251, 3.406], [7.049, 3.234, 4.839], [9.415, 8.493, 2.03], [5.843, 5.286, 4.638], [4.313, 3.05, 2.939], [0.323, 1.471, 6.925], [8.719, 1.161, 8.374], [0.591, 1.478, 10.543], [3.232, 1.188, 0.771], [9.156, 7.573, 7.769], [7.415, 2.197, 2.699], [10.32, 6.018, 1.35], [3.882, 4.146, 5.995], [1.155, 3.471, 5.527], [5.619, 0.788, 1.428], [10.559, 4.028, 9.578], [4.996, 1.549, 6.257], [9.346, 3.617, 7.294], [7.75, 5.994, 10.152], [7.671, 9.776, 3.387], [1.701, 2.039, 3.002], [0.543, 10.069, 5.254], [0.734, 7.245, 9.373], [7.431, 10.219, 6.704], [0.732, 7.251, 4.901], [4.327, 9.111, 0.986], [5.187, 4.022, 8.499], [8.874, 8.766, 5.443], [2.674, 1.508, 5.167], [8.418, 0.096, 0.673], [6.473, 7.771, 5.501], [9.955, 3.021, 3.774], [0.003, 9.686, 8.464], [6.013, 1.155, 9.639], [2.677, 10.373, 9.004], [9.241, 2.91, 1.127], [1.211, 8.871, 2.925], [9.337, 8.384, 10.293]], "Si": [[1.094, 3.011, 10.246], [8.348, 2.727, 8.164], [10.086, 8.163, 8.899], [8.439, 9.117, 0.852], [4.141, 4.747, 9.518]]}}, "run_times": ["melt and quench on the learned potential PET-MAD-S 1.6 (with VASP's single points, to correct its pressure), 6 runs (97 to 102 atoms): 2,794 to 6,369 s each on 4 vCPUs (AMD EPYC, Intel Xeon).", "r²SCAN+rVV10 relaxation in VASP, 6 runs (97 to 102 atoms): 291 to 1,040 s each on 16 vCPUs (AMD EPYC, Intel Xeon).", "r²SCAN response to a field in VASP, 4 runs (99 to 102 atoms): 579 to 2,015 s each on 16 vCPUs (AMD EPYC, Intel Xeon).", "r²SCAN+rVV10 force constants in VASP, 4 runs (99 to 102 atoms): 578 to 918 s each on 16 vCPUs (AMD EPYC, Intel Xeon).", "r²SCAN+rVV10 elastic constants in VASP, 6 runs (97 to 102 atoms): 773 to 1,188 s each on 16 vCPUs (AMD EPYC, Intel Xeon).", "HSE06 levels in VASP, 4 runs (99 to 102 atoms): 214 to 366 s each on 16 vCPUs (AMD EPYC, Intel Xeon).", "r²SCAN optical spectrum in VASP, 4 runs (99 to 102 atoms): 369 to 752 s each on 16 vCPUs (AMD EPYC, Intel Xeon)."]}